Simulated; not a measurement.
{"reaction": "[TaO(OH)₄(H₂O)]⁻ + C₃H₆O₃ ⇌ [Ta(C₃H₄O₃)(OH)₄]⁻ + 2 H₂O", "what": "Exchange of hydroxide, oxide or water for C₃H₆O₃, to give Ta(V) with 1 × L-lactate, at a net charge of −1", "ligand": {"name": "L-lactate", "as_a_neutral_molecule": "C₃H₆O₃", "SMILES_without_its_movable_protons,_and_with_its_donors_numbered": "[O-:1][C@@H](C)C([O-:2])=[O:3]"}, "about": "An equilibrium in water at 25 °C and infinite dilution, of the sort that decides what wet etches, cleans and polishes dissolve and keep in solution. A complex here has one central atom, and is given in its lowest form found, with whatever number of bound waters that has. Ions and ligands are crossed to fill series, so many of these species would really precipitate, polymerise or react further, or form too slowly to be seen, and none of that is considered.", "series": ["Exchange of hydroxide, oxide or water for C₃H₆O₃, to give M(V) with 1 × L-lactate, at a net charge of −1", "Exchange of hydroxide, oxide or water for L, with a charge of 0, to give Ta(V) with 1 × L, at a net charge of −1", "Exchange of hydroxide, oxide or water for C₃H₆O₃, to give Ta(V) with n × L-lactate, at a net charge of −1", "Exchange of hydroxide, oxide or water for C₃H₆O₃, to give Ta(V) with 1 × L-lactate, at a net charge of q"], "method": {"solvent": "There are two models of the water, both inside a continuum. The fuller one gives each solute 12 explicit outer waters, beyond any that are bound to its centre. The other has no outer waters. The continuum has no hydrogen bonds, and hydrates small or highly charged ions too weakly, so without outer waters a reaction that neutralises charge is often too favourable by many powers of ten.", "structures": "The learned potential OrbMol-v2, with a cheap continuum and corrections from DFT, searched the number of bound waters, the donors, the protons' places, the shape and the conformation. The lowest forms were then relaxed in B3LYP-D4 by PySCF, in C-PCM water with SMD's radii, with def2-SVP on H to F, def2-TZVP on heavier atoms (less the main groups' f functions), and diffuse functions on N, chalcogens and halogens. They were ranked by their free energy in ωB97M-V, the main method, less 8 kJ/mol for each bound water, which is our estimate of its gain from outer waters. The lowest was given outer waters, as were any close second and any likely form with one or two more bound waters, which may last only among outer ones. The lowest of those was then taken, by that method and the potential's vibrations, or by DFT's own where those were in doubt. It's used in every method. The model with no outer waters uses the form from which that cluster was begun, which needn't be its own lowest. Except under its clusters, a species is described below as it is with no outer waters.", "outer_waters": "The learned potential searched about 250 arrangements of the outer waters on that form, and B3LYP-D4 relaxed the whole of the likeliest cluster in which the solute keeps its protons and ligands. Its vibrations are from one-sided differences of DFT's forces, less the potential's estimate of their anharmonic error. A solute X has the chemical potential of X(H₂O)₁₂, less that of (H₂O)₁₂ at a twelfth of the liquid's concentration. One minimum so stands for the liquid's many arrangements. Bound waters may come off as it relaxes, which leaves more than 12 outer ones, and those further ones are subtracted at water's own chemical potential. The solute's conformation isn't searched again among the waters, so it may keep an inner hydrogen bond that they would really open. A free ligand, or an ion with only water's ligands, usually has the mean of two or three independent searches. Any CCSD(T) value with outer waters is ωB97M-V's, plus what CCSD(T) changes in the reaction without them, in which each proton is for this counted as H₃O⁺ less H₂O. There is none if a species has another form among the waters.", "free_energies": "All methods share the terms for nuclear motion: a rigid rotor with B3LYP-D4's unscaled harmonic vibrations, from differences of its forces, with Grimme's free-rotor entropy for modes under about 100 cm⁻¹. Small imaginary wavenumbers, which waters' nearly free turns often give, count as real. The terms include the spin's multiplicity and the symmetry number, which for a complex and its clusters is that of its donors on the nearest ideal polyhedron, halved if it's chiral and its ligand isn't. A linear complex has the whole molecule's, if that is larger. Other forms, conformers and orbital degeneracy aren't counted. Solutes are at 1 mol/L, and water is the pure liquid.", "stand_ins": "So it searched again, with a closed-shell element standing in for the centre, for the forms and outer waters of [TaO(OH)₄(H₂O)]⁻, and for the forms and outer waters of [Ta(C₃H₄O₃)(OH)₄]⁻. DFT relaxed both results with the real element, and the second was taken if it was clearly lower or a new form.", "energies": "Final energies are single points by PySCF, in the def2-TZVPD basis with density fitting, in SMD's continuum of water at 25 °C, with SMD18's radii for Br and I and at least 2 Å for each metal. Elements past Kr have def2's scalar-relativistic core potentials, and there is no other relativity, no spin–orbit coupling and no counterpoise correction. The second continuum is C-PCM, with 1.2 times the van der Waals radii (1.32 Å for H, and at least 2.4 Å for metals) and no surface tensions. The values in a vacuum are on the same structures. There most ions with two or more negative charges don't bind their last electrons, which only the basis holds in. CCSD(T) is a composite estimate of its basis limit in a vacuum, with ωB97M-V's solvation energy added: Hartree–Fock in quadruple zeta, MP2's correlation extrapolated from triple and quadruple zeta (both by PySCF), and Psi4's DLPNO-CCSD(T) less its local MP2 in triple zeta, with its normal cut-offs, but for a tight one on pairs and looser ones on triples. The bases are jun-cc-pV(n+d)Z for H, B to F and Al to Cl, cc-pwCVnZ for the d block, and aug-cc-pwCVnZ less its highest diffuse shell for the heavier p block, with core potentials from Cu on. The d block's outer cores and the heavier p block's d shells are correlated, and other cores are frozen. On 14 small reactions of ours, the local approximation was 0.014 eV (0.6% of their mean size) from canonical CCSD(T) on average, and at most 0.04 eV (3%), and bound every complex a little too weakly. The local approximation can err more for a metal's oxo ions than for other species. On seven such reactions it was within 0.04 eV of canonical CCSD(T) for four, and off by 1.0, 2.2 and 2.3 powers of ten for the rest, the last being for HMnO₄'s pKa with no outer waters, which it puts at −2.0 against the canonical −4.3 (about 50% off).", "water": "With outer waters, a water molecule's chemical potential is the step from (H₂O)₁₂ to (H₂O)₁₃, by the means of about 16 searches of each. Without them, it's that of one molecule in the continuum, at 55.34 mol/L.", "properties": "Charges, spins and Wiberg's bond orders are of ωB97M-V's orbitals in SMD, in intrinsic atomic orbitals that are built on the free atoms' Hartree–Fock orbitals. The frontier levels are that calculation's too, where the lowest empty one is often a diffuse state, and the dipole is about the centre of mass.", "tests": "Of 464 species that were searched again with twice the starts, 13 came out over 14 kJ/mol lower with outer waters, which is 2.5 powers of ten in a constant, and 13 as much higher. The largest fall was 25 kJ/mol. Of 925 searches of outer waters on ions that had several, 1 ended over 25 kJ/mol above their middle one, or the lower of two. Such a stray is left out, but wouldn't be noticed in a complex with a ligand, which nearly always has only one. In 189 reactions with no outer waters, ωB97M-V/def2-QZVPPD was 2.9 kJ/mol from the main method on average (4.2% of their free energies' mean size). In 189 reactions with no outer waters, ωB97M-V by Psi4 was 0.9 kJ/mol from the main method on average (1.3% of their free energies' mean size).", "runs": "The runs below include those on rival forms, whose warnings needn't apply to the forms that are used."}, "results": [{"model": "with 12 outer waters", "equation": "[TaO(OH)₄(H₂O)]⁻ + C₃H₆O₃ ⇌ [Ta(C₃H₄O₃)(OH)₄]⁻ + 2 H₂O", "known_error": "We found too few measured constants of this sort to check it. As a rough guide, this is the check of our binding constants. Against 553 binding constants that were measured, or follow from measured constants, ωB97M-V's values with 12 outer waters were 2.5 powers of ten off on average (50% of their mean size), with a mean error of +1.8.", "scatter": "Independent searches of one solute's outer waters scatter by about 6 kJ/mol, which here is a standard deviation of about 1.4 in the value.", "log₁₀ K of exchange": {"ωB97M-V": 9.9, "PBE0-D3(BJ)": 11.5, "r²SCAN-D4": 10.1}}, {"model": "with no outer waters", "equation": "[TaO(OH)₄(H₂O)]⁻ + C₃H₆O₃ ⇌ [Ta(C₃H₄O₃)(OH)₄]⁻ + 2 H₂O", "known_error": "We found too few measured constants of this sort to check it. As a rough guide, this is the check of our binding constants. Against 553 binding constants that were measured, or follow from measured constants, ωB97M-V's values with no outer waters were 9.3 powers of ten off on average (185% of their mean size), with a mean error of +9.3.", "log₁₀ K of exchange": {"ωB97M-V": 12.1, "PBE0-D3(BJ)": 12.3, "r²SCAN-D4": 12.3, "LC-ωPBE-D3(BJ)": 13.0}, "in_another_continuum": {"ωB97M-V in C-PCM": 13.9}}], "free_energy's_parts_kJ_per_mol": {"ωB97M-V energy in a vacuum": -139.8, "ωB97M-V SMD solvation": 82.5, "B3LYP-D4 nuclear motion, with spin and symmetry": -11.5, "total with no outer waters": -68.8, "ωB97M-V change to the model with outer waters": 12.2, "total with 12 outer waters": -56.6}, "species": [{"species": "[TaO(OH)₄(H₂O)]⁻", "spin": "singlet", "coordination_number": 6, "shape": "distorted octahedral", "opposite_each_other": ["H₂O and O", "OH and OH", "OH and OH"], "bonds_to_the_centre": [{"donor": "O", "B3LYP-D4_lengths_Å": [1.787], "ωB97M-V_bond_orders": [1.6]}, {"donor": "OH", "B3LYP-D4_lengths_Å": [1.994, 2.007, 2.034, 2.035], "ωB97M-V_bond_orders": [0.76, 0.73, 0.65, 0.65]}, {"donor": "H₂O", "B3LYP-D4_lengths_Å": [2.523], "ωB97M-V_bond_orders": [0.16]}], "ωB97M-V_charges_e": {"Ta": 1.88, "H₂O": 0.1, "OH, on average": -0.53, "O": -0.88}, "most_positive_proton": {"on": "O", "ωB97M-V_charge_e": 0.424, "B3LYP-D4_bond_length_Å": 0.97}, "ωB97M-V_levels_eV": {"highest filled": -10.027, "lowest empty": 0.773}, "ωB97M-V_dipole_D": 13.28, "ωB97M-V_SMD_solvation_energy_kJ_per_mol": -378.6, "CCSD_T1_diagnostic": 0.0188, "B3LYP-D4_zero_point_energy_kJ_per_mol": 201.5, "symmetry_number": 4, "searched": {"relaxations by the learned potential": 528, "constitutions ranked by DFT": 20, "forms that DFT began to relax": 14}, "other_forms": [{"form": "[Ta(OH)₆]⁻", "spin": "singlet", "shape": "octahedral", "donors": {"OH": 6}, "free_energy_above_it_with_no_outer_waters_kJ_per_mol": {"ωB97M-V": -2.2, "PBE0-D3(BJ)": 0.2, "r²SCAN-D4": -2.7, "LC-ωPBE-D3(BJ)": -3.8}}, {"form": "[TaO(OH)₄]⁻", "spin": "singlet", "shape": "trigonal bipyramidal", "donors": {"OH": 4, "O": 1}, "free_energy_above_it_with_no_outer_waters_kJ_per_mol": {"ωB97M-V": -0.4, "PBE0-D3(BJ)": -6.9, "r²SCAN-D4": -1.3, "LC-ωPBE-D3(BJ)": -3.8}}], "forms_compared_with_outer_waters": {"about": "Each is from its own search, and as DFT left it. Their free energies are by ωB97M-V and the learned potential's vibrations, and are unsure by about 10 kJ/mol. ", "forms": [{"form": "[TaO(OH)₄(H₂O)]⁻", "spin": "singlet", "shape": "octahedral", "donors": {"H₂O": 1, "OH": 4, "O": 1}, "free_energy_kJ_per_mol": 0}, {"form": "[Ta(OH)₆]⁻", "spin": "singlet", "shape": "octahedral", "donors": {"OH": 6}, "free_energy_kJ_per_mol": 18}]}, "its_clusters_with_outer_waters": [{"hydrogen_bonds_given_to_the_outer_waters": 6, "hydrogen_bonds_taken_from_them": 7, "ωB97M-V_charge_on_them_e": -0.27, "B3LYP-D4_bonds_to_the_centre_Å": {"O": [1.789], "OH": [1.971, 2.011, 2.039, 2.081], "H₂O": [2.426]}, "ωB97M-V_chemical_potential_less_that_with_no_outer_waters_kJ_per_mol": -10.8}, {"hydrogen_bonds_given_to_the_outer_waters": 4, "hydrogen_bonds_taken_from_them": 7, "ωB97M-V_charge_on_them_e": -0.29, "B3LYP-D4_bonds_to_the_centre_Å": {"O": [1.802], "OH": [1.969, 2.004, 2.025, 2.089], "H₂O": [2.365]}, "ωB97M-V_chemical_potential_less_that_with_no_outer_waters_kJ_per_mol": -11.0}]}, {"species": "C₃H₆O₃", "spin": "singlet", "the_ligands'_movable_protons_are_on": {"alcohol O": 1, "carboxyl O": 1}, "most_positive_proton": {"on": "O", "ωB97M-V_charge_e": 0.423, "B3LYP-D4_bond_length_Å": 0.983}, "ωB97M-V_most_negative_donor's_charge_e": -0.63, "ωB97M-V_levels_eV": {"highest filled": -10.341, "lowest empty": 0.957}, "ωB97M-V_dipole_D": 5.71, "ωB97M-V_SMD_solvation_energy_kJ_per_mol": -52.0, "CCSD_T1_diagnostic": 0.0137, "B3LYP-D4_zero_point_energy_kJ_per_mol": 247.4, "symmetry_number": 1, "searched": {"relaxations by the learned potential": 132, "constitutions ranked by DFT": 1, "forms that DFT began to relax": 4}, "its_clusters_with_outer_waters": [{"hydrogen_bonds_given_to_the_outer_waters": 2, "hydrogen_bonds_taken_from_them": 3, "ωB97M-V_charge_on_them_e": 0.04, "ωB97M-V_chemical_potential_less_that_with_no_outer_waters_kJ_per_mol": 10.1}, {"hydrogen_bonds_given_to_the_outer_waters": 2, "hydrogen_bonds_taken_from_them": 3, "ωB97M-V_charge_on_them_e": 0.05, "ωB97M-V_chemical_potential_less_that_with_no_outer_waters_kJ_per_mol": 19.7}, {"hydrogen_bonds_given_to_the_outer_waters": 2, "hydrogen_bonds_taken_from_them": 3, "ωB97M-V_charge_on_them_e": 0.04, "ωB97M-V_chemical_potential_less_that_with_no_outer_waters_kJ_per_mol": 4.3}]}, {"species": "[Ta(C₃H₄O₃)(OH)₄]⁻", "spin": "singlet", "coordination_number": 6, "shape": "distorted octahedral", "opposite_each_other": ["OH and OH", "OH and alcohol O of C₃H₄O₃", "OH and carboxyl O of C₃H₄O₃"], "bonds_to_the_centre": [{"donor": "alcohol O of C₃H₄O₃", "B3LYP-D4_lengths_Å": [1.965], "ωB97M-V_bond_orders": [0.82]}, {"donor": "carboxyl O of C₃H₄O₃", "B3LYP-D4_lengths_Å": [2.165], "ωB97M-V_bond_orders": [0.42]}, {"donor": "OH", "B3LYP-D4_lengths_Å": [1.968, 1.971, 1.98, 1.995], "ωB97M-V_bond_orders": [0.82, 0.81, 0.79, 0.76]}], "ωB97M-V_charges_e": {"Ta": 1.97, "C₃H₄O₃": -1.13, "OH, on average": -0.46}, "most_positive_proton": {"on": "O", "ωB97M-V_charge_e": 0.406, "B3LYP-D4_bond_length_Å": 0.967}, "ωB97M-V_levels_eV": {"highest filled": -9.79, "lowest empty": 0.849}, "ωB97M-V_dipole_D": 6.97, "ωB97M-V_SMD_solvation_energy_kJ_per_mol": -286.5, "CCSD_T1_diagnostic": 0.0179, "B3LYP-D4_zero_point_energy_kJ_per_mol": 323.6, "symmetry_number": 1, "searched": {"relaxations by the learned potential": 352, "constitutions ranked by DFT": 54, "forms that DFT began to relax": 18}, "other_forms": [{"form": "[TaO(C₃H₄O₃)(OH)₂]⁻", "spin": "singlet", "shape": "square pyramidal", "donors": {"alcohol O of C₃H₄O₃": 1, "carboxyl O of C₃H₄O₃": 1, "OH": 2, "O": 1}, "free_energy_above_it_with_no_outer_waters_kJ_per_mol": {"ωB97M-V": 14.7, "PBE0-D3(BJ)": 6.2, "r²SCAN-D4": 15.0, "LC-ωPBE-D3(BJ)": 12.5}}], "B3LYP-D4_harmonic_wavenumbers_cm⁻¹": "48 70 87 117 140 158 186 195 233 245 251 258 266 273 285 322 345 349 434 449 491 531 535 546 570 609 636 654 659 737 775 873 945 1060 1118 1136 1295 1326 1355 1378 1437 1446 1663 3024 3036 3127 3135 3810 3818 3830 3832", "B3LYP-D4_atoms_Å": "Ta 0.000 0.000 0.000; O 1.902 0.301 0.396; C 2.822 0.930 -0.466; C 3.981 0.004 -0.826; C 2.053 1.398 -1.711; O 0.798 1.078 -1.700; O 2.604 2.020 -2.623; H 3.218 1.838 0.026; H 4.698 0.523 -1.479; H 4.507 -0.307 0.090; H 3.612 -0.894 -1.345; O 0.349 -1.713 -0.930; O -0.659 1.652 0.844; O -0.380 -0.960 1.679; O -1.720 0.057 -1.008; H -0.331 -2.273 -1.329; H -1.557 2.008 0.785; H -0.166 -1.903 1.726; H -1.815 -0.480 -1.808", "its_clusters_with_outer_waters": [{"hydrogen_bonds_given_to_the_outer_waters": 4, "hydrogen_bonds_taken_from_them": 8, "ωB97M-V_charge_on_them_e": -0.32, "B3LYP-D4_bonds_to_the_centre_Å": {"alcohol O of C₃H₄O₃": [1.978], "carboxyl O of C₃H₄O₃": [2.15], "OH": [1.934, 1.973, 1.977, 2.041]}, "ωB97M-V_chemical_potential_less_that_with_no_outer_waters_kJ_per_mol": -5.3}], "the_first_cluster's_B3LYP-D4_atoms_Å": "Ta 0.000 0.000 0.000; O 1.856 0.470 0.497; C 2.826 0.989 -0.385; C 4.120 0.184 -0.339; C 2.197 1.028 -1.782; O 0.963 0.627 -1.818; O 2.816 1.416 -2.777; H 3.037 2.039 -0.110; H 4.863 0.616 -1.024; H 4.531 0.209 0.681; H 3.936 -0.862 -0.624; O 0.535 -1.929 -0.398; O -0.768 1.735 0.377; O -0.498 -0.591 1.815; O -1.576 -0.368 -1.135; H -0.110 -2.484 -0.866; H -1.677 1.963 0.711; H -0.190 -1.457 2.132; H -1.588 -1.146 -1.742; O 2.584 0.552 3.174; H 2.338 0.513 2.222; H 2.354 -0.338 3.529; O 0.757 2.374 4.127; H 1.417 1.696 3.837; H -0.112 1.924 4.038; O 1.899 -1.954 4.155; H 1.137 -1.855 4.745; H 1.550 -2.432 3.366; O 2.542 -2.570 -2.170; H 2.557 -3.538 -2.200; H 1.897 -2.347 -1.454; O 0.782 -1.322 -3.926; H 1.481 -1.830 -3.453; H 0.712 -0.512 -3.384; O -1.311 -2.594 -2.716; H -2.031 -2.831 -3.319; H -0.600 -2.198 -3.282; O 0.762 3.709 1.654; H 0.786 3.320 2.558; H 0.263 3.040 1.138; O -1.672 1.024 3.620; H -2.056 0.504 4.342; H -1.256 0.364 3.005; O -3.181 2.111 1.525; H -2.812 1.746 2.360; H -3.591 1.340 1.066; O -4.034 -0.027 -0.007; H -4.229 -0.832 0.496; H -3.149 -0.192 -0.424; O 1.031 -3.260 1.903; H 0.892 -2.835 1.016; H 0.364 -3.959 1.967; O 5.071 3.033 -2.608; H 5.655 2.745 -3.325; H 4.303 2.418 -2.651"}], "run_times": ["a search by a learned potential (OrbMol-v2, with a cheap continuum), with single points by B3LYP-D4 in C-PCM water in PySCF, 3 runs (3 to 13 atoms): 18 to 87 s each on 8 vCPUs (AMD EPYC).", "relaxation of the likeliest forms by B3LYP-D4 in C-PCM water, in PySCF, 5 runs (13 to 22 atoms): 68 to 844 s each on 8 vCPUs (AMD EPYC, Intel Xeon).", "a search by a learned potential (OrbMol-v2, with a cheap continuum), with single points and forces by B3LYP-D4 in C-PCM water in PySCF, 2 runs (16 to 25 atoms): 181 to 677 s each on 8 vCPUs (Intel Xeon).", "a search by a learned potential (OrbMol-v2, with a cheap continuum and a closed-shell stand-in for the centre), with single points by B3LYP-D4 in C-PCM water in PySCF (13 atoms): 87 s on 8 vCPUs (AMD EPYC).", "a search by a learned potential (OrbMol-v2, with a cheap continuum and a closed-shell stand-in for the centre), with single points and forces by B3LYP-D4 in C-PCM water in PySCF, 2 runs (16 to 25 atoms): 122 to 826 s each on 8 vCPUs (AMD EPYC, Intel Xeon).", "relaxation of the likeliest forms by B3LYP-D4 in C-PCM water, in PySCF, 3 runs (3 to 12 atoms): 17 to 184 s each on 4 vCPUs (AMD EPYC).", "vibrations by B3LYP-D4 in C-PCM water, in PySCF, 3 runs (3 to 12 atoms): 5 to 181 s each on 4 vCPUs (AMD EPYC, Intel Xeon).", "def2-TZVPD single points in PySCF, in four functionals in SMD water, and in ωB97M-V also in C-PCM and a vacuum, 17 runs (3 to 22 atoms): 11 to 957 s each on 4 vCPUs (AMD EPYC, Intel Xeon).", "vibrations by B3LYP-D4 in C-PCM water, in PySCF, 4 runs (13 to 19 atoms): 173 to 338 s each on 16 vCPUs (AMD EPYC, Intel Xeon).", "a search for forms with more bound waters by a learned potential (OrbMol-v2, with a cheap continuum), with single points by B3LYP-D4 in C-PCM water in PySCF, 2 runs (16 to 22 atoms): 44 to 61 s each on 8 vCPUs (AMD EPYC, Intel Xeon).", "a search of outer waters by a learned potential (OrbMol-v2, with a cheap continuum), 8 runs (48 to 55 atoms): 484 to 1,018 s each on 32 vCPUs (AMD EPYC, Intel Xeon).", "relaxation with outer waters by B3LYP-D4 in C-PCM water, in PySCF, 13 runs (48 to 55 atoms): 492 to 1,377 s each on 16 vCPUs (AMD EPYC, Intel Xeon).", "a search of outer waters by a learned potential (OrbMol-v2, with a cheap continuum), with a closed-shell stand-in for the centre, 5 runs (49 to 55 atoms): 1,105 to 1,443 s each on 32 vCPUs (AMD EPYC).", "def2-TZVPD single points in PySCF, in three functionals in SMD water, 7 runs (48 to 49 atoms): 724 to 1,106 s each on 16 vCPUs (AMD EPYC, Intel Xeon).", "vibrations with outer waters by B3LYP-D4 in C-PCM water, in PySCF, 9 runs (48 to 55 atoms): 1,273 to 2,997 s each on 32 vCPUs (AMD EPYC, Intel Xeon).", "def2-TZVPD single points in PySCF, in three functionals in SMD water (55 atoms): 913 s on 32 vCPUs (Intel Xeon)."]}